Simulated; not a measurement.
{"formula": "Rh6IrPt5", "space_group": "Immm", "property": "Mössbauer parameters", "of": {"nucleus": "193Ir"}, "method": {"name": "r²SCAN", "program": "dft", "known_error": "These runs use's own PAW data, which differ from the ground state's."}, "notes": ["Spin–orbit coupling is left out, which can move the gradients at and beside Ir and Pt. In our tests it moved some heavy elements' by next to nothing, and Bi's in Bi₂Se₃ by over half.", "The line was fitted to shifts from −2.26 to +0.26 mm/s, so one outside that range may be further off."], "caution": "Some of these results are doubtful; see the notes after them.", "values": {"sites": {"Ir": {"isomer_shift_mm_per_s": 0.28, "quadrupole_splitting_mm_per_s": 0.14}}}, "structure": {"cell": {"a": 3.856, "b": 7.728, "c": 11.598}, "sites": [["Rh", "4g", 0, 0.2458, 0], ["Rh", "8l", 0, 0.2517, 0.3349], ["Ir", "2b", 0, 0.5, 0.5], ["Pt", "2c", 0.5, 0.5, 0], ["Pt", "4i", 0, 0, 0.165], ["Pt", "4j", 0.5, 0, 0.3338]], "relaxed_in": "r²SCAN", "starting_structure": "a calculated one from the Alexandria database"}, "ground_state": {"method": "r²SCAN", "program": "dft", "energy_above_hull_meV_per_atom": 16, "magnetic_order": "none"}, "notes_on_the_results": {"notes": ["The parameters are for atoms at rest. Velocities are for the γ ray of 73 keV. The splitting has the sign of eQVzz, for the ground level's tabulated quadrupole moment Q of +751 mb (Stone, IAEA, INDC(NDS)-0833, 2021).", "At Ir, a coarser mesh of k-points changes the quadrupole splitting by 0.07 mm/s.", "So its gradient, in 10²¹ V/m², isn't given as a value: Vzz = +0.89 along a and η = 0.53.", "By Löwdin's projections in the DFT code, Ir's d orbitals hold 7.81 electrons, and dxy + dx²−y² − (dxz + dyz)/2 − dz² is +0.02, with z along the axis of Vzz. These counts move charge from anions to cations, so they compare only between sites with like neighbours, and to about 0.03 electron. A positive imbalance makes Vzz more positive, but uneven p orbitals, which aren't counted, often outweigh it.", "The isomer shift is against Ir metal, from the density at the nucleus by a straight line that is fitted to the measured shifts of 7 sites. So few sites make the known error itself unsure, and five of them are complex ions, which we calculated in salts of our own choice."]}, "run_times": {"this_property": ["r²SCAN single point with electric field gradients (12 atoms, 1,080 k-points): 1.8 min on 4 vCPUs (Intel Xeon).", "r²SCAN single point with electric field gradients on a coarser k-mesh as a check (12 atoms, 540 k-points): 2.2 min on 4 vCPUs (Intel Xeon).", "r²SCAN single point (12 atoms, 540 k-points): 26 s on 16 vCPUs (Intel Xeon).", "Together these used 23 vCPU-minutes."]}}